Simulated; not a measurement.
{"formula": "Pb2SbI", "space_group": "R-3m", "property": "orbital make-up of the electronic states", "method": {"name": "r²SCAN+rVV10, with Löwdin's projections of the states", "program": "our DFT code", "known_error": "In our tests on 61 crystals, our DFT code and VASP agreed within 0.05 eV on a centre and 1 point on a share nine times in ten, but another choice of orbitals often changes a share by 10 to 60% of itself, and typically moves a centre by 0.1 eV, or by 0.3 for an early metal's d and 0.7 for a metal's p."}, "notes": ["Our DFT code projects the states on free atoms' orbitals, made orthogonal by Löwdin's method, and our own script averages over energy, so counts and shares are approximate.", "A shell's centre is the mean energy of the middle 80% of its filled states, over all its element's atoms, and its marks are the means around their 10% and 90% points. Its count includes its share of the bonds, so a formally empty shell has one too.", "Energies are from the valence-band top, and states are counted down to −17 eV. A shell may have gaps between its marks, so its centre is a mean and needn't be a level. Weight in a distant band can pull a mark far out, and the centre too.", "The shares of the highest filled and the lowest empty state are means over any states that are degenerate with them. Those within 0.3 eV can differ, since a flatter band nearby can outweigh that state.", "The rest of the states lies in shells that aren't named, such as most elements' outer s, or in no orbital, as between the atoms.", "These states are calculated without spin–orbit coupling, which would split I 5p, Pb 6p and Sb 5p, and could mix or swap the make-up of the band edges.", "The remaining notes are on the crystal's structure and ground state.", "Without spin–orbit coupling, the gap in r²SCAN+rVV10 of a compound of Pb, Bi or Po can be far wider than the real one, as it is in PbTe and Bi₂Te₃."], "structure": {"cell": {"a": 4.601, "c": 23.288}, "sites": [["Pb", "6c", 0, 0, 0.2628], ["Sb", "3a", 0, 0, 0], ["I", "3b", 0, 0, 0.5]], "relaxed_in": "r²SCAN+rVV10", "starting_structure": "a calculated one, made by putting other elements into a structure from the Materials Project or the Crystallography Open Database and relaxing it with the learned potential PET-OMat"}, "values": {"filled_shells": {"Pb 6s": {"electrons_per_atom": 1.9, "centre_eV": -8.63, "lower_mark_eV": -10.9, "upper_mark_eV": -3.4}, "Pb 6p": {"electrons_per_atom": 1.8, "centre_eV": null, "lower_mark_eV": null, "upper_mark_eV": -1.5}, "Sb 5s": {"electrons_per_atom": 1.6, "centre_eV": -9.47, "lower_mark_eV": -11.5, "upper_mark_eV": -6.6}, "Sb 5p": {"electrons_per_atom": 3.6, "centre_eV": -2.74, "lower_mark_eV": null, "upper_mark_eV": -1.3}, "I 5p": {"electrons_per_atom": 5.2, "centre_eV": -3.67, "lower_mark_eV": -5.0, "upper_mark_eV": -2.1}}, "shares_within_0.3_eV_of_the_valence_band_top_percent": {"Sb 5p": 57, "Pb 6p": 25, "Pb 6s": 12, "I 5p": 1, "Sb 5s": 1, "the rest": 3}, "shares_within_0.3_eV_of_the_conduction_band_bottom_percent": {"Pb 6p": 69, "Sb 5s": 15, "Sb 5p": 3, "I 5p": 2, "Pb 6s": 1, "the rest": 10}, "shares_of_the_highest_filled_state_percent": {"Sb 5p": 71, "Pb 6s": 19, "Pb 6p": 6, "I 5p": 2, "the rest": 2}, "shares_of_the_lowest_empty_state_percent": {"Pb 6p": 71, "Sb 5s": 17, "the rest": 11}}, "ground_state": {"method": "r²SCAN+rVV10", "program": "our DFT code", "energy_above_hull_meV_per_atom": 0, "magnetic_order": "none"}, "notes_on_the_results": {"notes": ["Part of Pb 6p lies far down, among the s bands, which pull its lower mark down to −10.0 eV, and can pull its centre too, which comes out at −3.79 eV, so neither is given as a value.", "Part of Sb 5p lies far down, among the s bands, which pull its lower mark down to −7.6 eV, so that isn't given as a value.", "The remaining notes are on the crystal's structure and ground state.", "Spin–orbit coupling takes the ground state's density of states at the Fermi level from 0.00 to 0.04 per eV per atom."]}, "run_times": {"this_property": ["Our DFT code, r²SCAN+rVV10 single point with density of states (4 atoms, 9×9×9 k-mesh, 14×14×14 k-mesh for the density of states): 14 s on 16 vCPUs (Intel Xeon)."]}}